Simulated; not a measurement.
{"formula": "Sc2Ru6BC", "space_group": "Fm-3m", "property": "orbital make-up of the electronic states", "method": {"name": "r²SCAN, with Löwdin's projections of the states", "program": "our DFT code", "known_error": "In our tests on 61 crystals, our DFT code and VASP agreed within 0.05 eV on a centre and 1 point on a share nine times in ten, but another choice of orbitals often changes a share by 10 to 60% of itself, and typically moves a centre by 0.1 eV, or by 0.3 for an early metal's d and 0.7 for a metal's p."}, "notes": ["Our DFT code projects the states on free atoms' orbitals, made orthogonal by Löwdin's method, and our own script averages over energy, so counts and shares are approximate.", "A shell's centre is the mean energy of the middle 80% of its filled states, over all its element's atoms, and its marks are the means around their 10% and 90% points. Its count includes its share of the bonds, so a formally empty shell has one too.", "Energies are from the Fermi level, and states are counted down to −12 eV, or −17 for Sc 3d, B 2p and C 2p. A shell may have gaps between its marks, so its centre is a mean and needn't be a level. Weight in a distant band can pull a mark far out, and the centre too.", "Densities of states are of both spins, and are converged to about 5%, except beside narrow peaks and in dips. Those at the Fermi level are averaged over about 0.1 eV, so beside a steep edge they take in its tail.", "The rest of the states lies in shells that aren't named, such as most elements' outer s, or in no orbital, as between the atoms. Most metals' empty p shells aren't projected on, so their neighbours' counts and shares take in part of that weight.", "The d shell of Sc is wide enough to take in part of the neighbours' states, so its weight in the filled states and at the Fermi level can be too high."], "structure": {"cell": {"a": 8.157}, "sites": [["Sc", "8c", 0.25, 0.25, 0.25], ["Ru", "24e", 0.253, 0, 0], ["B", "4a", 0, 0, 0], ["C", "4b", 0.5, 0.5, 0.5]], "relaxed_in": "r²SCAN", "starting_structure": "a calculated one from the Alexandria database"}, "values": {"filled_shells": {"Sc 3d": {"electrons_per_atom": 1.7, "centre_eV": -1.86, "lower_mark_eV": -3.9, "upper_mark_eV": -0.2}, "Ru 4d": {"electrons_per_atom": 7.2, "centre_eV": -2.23, "lower_mark_eV": -5.0, "upper_mark_eV": -0.4}, "B 2p": {"electrons_per_atom": 2.5, "centre_eV": -3.94, "lower_mark_eV": -6.3, "upper_mark_eV": -1.3}, "C 2p": {"electrons_per_atom": 3.1, "centre_eV": -5.42, "lower_mark_eV": -7.0, "upper_mark_eV": -1.9}}, "states_at_the_fermi_level_per_eV_per_atom": 0.9, "mean_states_per_eV_per_atom_in_ranges_from_the_fermi_level": {"−1.5 to 0 eV": 1.19, "−0.3 to 0 eV": 1.4, "0 to 0.3 eV": 0.56, "0 to 1.5 eV": 0.41}, "shares_at_the_fermi_level_percent": {"Ru 4d": 68, "Sc 3d": 15, "B 2p": 2, "C 2p": 2, "the rest": 13}, "states_at_the_fermi_level_per_eV_per_atom_of_its_element": {"Sc 3d": 0.67, "Ru 4d": 1.03, "B 2p": 0.2, "C 2p": 0.14}}, "ground_state": {"method": "r²SCAN", "program": "our DFT code", "energy_above_hull_meV_per_atom": 80, "magnetic_order": "none"}, "notes_on_the_results": {"notes": ["Within 1.5 eV of the Fermi level the density of states, per eV and atom and averaged over about 0.1 eV, is highest (1.64) at −0.35 eV. It stays above half of that from −2.93 to +0.03 eV, which reaches beyond those 1.5 eV. Within 1.5 eV of the Fermi level it is lowest (0.28) at +0.75 eV."]}, "run_times": {"this_property": ["Our DFT code, r²SCAN single point with density of states (10 atoms, 8×8×8 k-mesh, 14×14×14 k-mesh for the density of states): 45 s on 4 vCPUs (Intel Xeon)."]}}